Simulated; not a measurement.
{"formula": "Ti5NbPt2", "space_group": "P-4m2", "property": "surface energy and work function", "of": {"face": "(1 1 0)", "terminations": ["TiNb, with 2 Ti at 0.90 Å beneath it as cut", "2 Ti, with 2 Pt at 0.90 Å beneath it as cut"]}, "method": {"name": "r²SCAN on a slab", "program": "dft"}, "notes": ["The cut breaks 27.9 Ti–Ti (2.54 to 3.10 Å), 16.7 Ti–Pt (2.84 Å), 11.1 Ti–Nb (3.11 Å) and 5.6 Nb–Pt (2.83 Å) bonds per nm², for the two new faces together.", "The slab's two sides differ, so its energy and stress are their means, and any pair of numbers is in the order of the terminations.", "The slab is bare and stoichiometric. A learned potential (PET-OMat) chose its cut and starting positions, from which r²SCAN relaxed it, with its middle held.", "The values leave out spin–orbit coupling."], "caution": "Some of these results are doubtful; see the notes after them.", "values": {"mean_surface_energy_J_per_m2": null, "work_function_eV": null}, "structure": {"cell": {"a": 5.087, "c": 4.991}, "sites": [["Ti", "1a", 0, 0, 0], ["Ti", "4k", 0.2508, 0.5, 0.2463], ["Nb", "1d", 0, 0, 0.5], ["Pt", "2g", 0, 0.5, 0.7491]], "relaxed_in": "r²SCAN", "starting_structure": "a calculated one from the Open Quantum Materials Database", "slab": {"atoms": 24, "thickness_A": 10.8, "surface_cell": {"a": 4.99, "b": 7.19, "gamma": 90.0}}}, "ground_state": {"method": "r²SCAN", "program": "dft", "energy_above_hull_meV_per_atom": 0, "magnetic_order": "antiferromagnetic"}, "notes_on_the_results": {"notes": ["Those differ slightly, which adds to the error of any difference between the runs, and can by itself fail a check.", "The slab, or the cell that it's set against, may not have kept the crystal's state of spins and orbitals. So its figures are unreliable, and none is given as a value.", "The remaining notes are on the crystal's structure and ground state.", "DFT often gives a metal weak moments that the real one lacks, so this one's may not be real."], "on_the_method": {"known_error": "None applies, since it gives no value."}}, "run_times": {"this_property": ["The learned potential PET-OMat, first guess at the structure, which DFT may not use (8 atoms): 10 s on 4 vCPUs (AMD EPYC).", "The learned potential PET-OMat, screening and relaxations of candidate slabs, 3 runs (at most 96 atoms): from 44 s (1 face) to 2.2 min (12 faces) on 16 vCPUs (AMD EPYC), summing to 4.0 min.", "r²SCAN relaxation in a fixed cell, 5 runs (spin-polarised, cell with vacuum): from 2.2 min (24 atoms, 64 k-points, 5 steps) to 13 min (48 atoms, 36 k-points, 5 steps) on 16 vCPUs, summing to 35 min.", "r²SCAN single point, 12 runs (spin-polarised): from 20 s (8 atoms, 1,573 k-points) to 16 min (24 atoms, 88 k-points, cell with vacuum) on 16 vCPUs, summing to 54 min.", "r²SCAN relaxation in a fixed cell (24 atoms, 48 k-points, spin-polarised, cell with vacuum, 5 steps): 13 min on 16 vCPUs (AMD EPYC).", "r²SCAN relaxation in a fixed cell (48 atoms, 24 k-points, spin-polarised, cell with vacuum, 6 steps): 4.9 h on 32 vCPUs (Intel Xeon).", "r²SCAN relaxation in a fixed cell, with its SCF unconverged (48 atoms, 24 k-points, spin-polarised, cell with vacuum): 51 min on 16 vCPUs (Intel Xeon).", "Together these used 198 vCPU-hours.", "These runs were for 7 cuts of its faces together."]}}